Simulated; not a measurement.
{"formula": "AlAs", "space_group": "F-43m", "property": "an insulator's gap by self-consistent GW, with excitons in the screening", "method": {"name": "QSGW with the vertex, starting from the crystal as relaxed in r²SCAN", "program": "VASP 6.6.1; our DFT code", "as_run": ["QSGW with the vertex, by VASP on top of our DFT code's G₀W₀, on the structure that r²SCAN relaxed in our DFT code, without spin–orbit coupling or phonons. Starting from HSE06, the levels and orbitals are iterated in both G and the screening, first plainly and then with the attraction between electrons and holes in the screening."], "by_quantity": ["band gap, least direct gap: QSGW with the vertex"], "in_general": "Quasiparticle self-consistent GW, with a vertex that adds the attraction between electrons and holes to its screening, and so removes most of plain QSGW's excess. A like method missed measured gaps by 0.3 eV on average over 101 crystals (Großmann and colleagues, 2025). Spin–orbit coupling and phonons, which both narrow gaps, are left out. Our DFT code calculates the first step and VASP the further cycles. Our own scripts extrapolate the first step in plane waves and k-points, add the cycles' change, corrected for their coarse mesh, and interpolate onto denser bands."}, "notes": ["QSGW with the vertex, by VASP on top of our DFT code's G₀W₀, on the structure that r²SCAN relaxed in our DFT code, without spin–orbit coupling or phonons. Starting from HSE06, the levels and orbitals are iterated in both G and the screening, first plainly and then with the attraction between electrons and holes in the screening.", "The attraction between electrons and holes makes the electrons screen more strongly, and that is what narrows the gap."], "structure": {"cell": {"a": 5.678}, "sites": [["Al", "4a", 0, 0, 0], ["As", "4c", 0.25, 0.25, 0.25]], "relaxed_in": "r²SCAN", "starting_structure": "a measured one from the Crystallography Open Database"}, "values": {"band_gap_by_QSGW_with_the_vertex_in_eV": 2.53, "least_direct_gap_by_QSGW_with_the_vertex_in_eV": 3.19}, "notes_on_the_results": {"notes": ["Band gap by QSGW with the vertex: 2.53 eV, indirect, from Γ to X. The least direct gap is 3.19 eV, at Γ.", "Between the two edge states HSE06 gives a gap of 2.09 eV, one step of GW from it gives 2.64, QSGW gives 2.82 and QSGW with the vertex gives 2.53."], "on_the_method": {"caveats": ["The vertex's step is from 27 k-points, with 4 filled bands and 59 empty ones. The numerical error is about ±0.11 eV, its largest part from the first step's extrapolations."], "uncertainty_of_the_calculation": {"band gap": "0.11 eV"}}}, "run_times": {"this_calculation": ["Our DFT code, G₀W₀@HSE06 quasiparticle energies with their ground state, 2 runs (2 atoms, 113 bands, 100 eV screening cutoff): 16 s (4×4×4 k-mesh) and 31 s (128 k-points) on 4 vCPUs (Intel Xeon).", "Our DFT code, G₀W₀@r²SCAN quasiparticle energies with their ground state, 4 runs (2 atoms, 2×2×2 k-mesh): from 2 s (113 bands, 100 eV screening cutoff) to 1.7 min (1,541 bands, 600 eV screening cutoff) on 4 vCPUs (Intel Xeon), summing to 3.0 min.", "Our DFT code, r²SCAN single point with band energies, 2 runs (2 atoms, 6×6×6 k-mesh): 1 s (bands at 9 k-points) and 2 s (bands at 3 k-points) on 4 vCPUs (Intel Xeon)."]}}